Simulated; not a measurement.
{"formula": "Co3PaO6", "space_group": "P-1", "property": "relaxed structure and formation energy", "method": {"name": "r²SCAN+U (U = 2.3 eV on Co)", "program": "dft", "known_error": "On oxides and halides with a U in our tests, it missed measured formation enthalpies by 0.03 eV per atom and volumes by 1% on average."}, "notes": ["A learned potential took the relaxation's first steps, and DFT finished it. No distortion of lower symmetry was looked for, except any that an order of spins or orbitals brings, so the crystal may be unstable against one.", "The values with spin–orbit coupling rest on a further run, with no atom moved and the spins started along c. All the others leave it out. With Pa to Cm we haven't tested the coupling's effect on the formation energy against measurement, and it can differ much between functionals and between programs.", "The hull is built from a list of measured and predicted phases of these elements, in the same method. Most of those were relaxed by a learned potential and then loosely by DFT, which in a few left the potential's cell as it was.", "The energies of the metals with a U, and of O₂, F₂ and Cl₂, each have a shift that is fitted to measured formation enthalpies.", "A label such as Co1 counts that element's sites, in the structure's order.", "The formation energy is relative to Co's fitted energy, tetragonal Pa and O₂'s fitted energy.", "Our list of phases has no other structure of this formula, so none was compared.", "Few compounds of Pa have been made, so a missing competing phase is likelier than usual.", "Protactinium has no stable isotope, so this crystal is radioactive.", "In our tests on oxides, the gap in r²SCAN with a U missed measured ones by 0.5 eV on average, and was about as often too wide as too narrow.", "r²SCAN+U can choose the wrong magnetic order, or give one to a crystal that really has none."], "caution": "Some of these results are doubtful; see the notes after them.", "values": {"formation_energy_eV_per_atom": -1.959, "energy_above_hull_meV_per_atom": 253, "band_gap_eV": 1.05, "gap_is_direct": false, "least_direct_gap_eV": 1.41, "density_g_per_cm3": 5.44, "volume_Å3_per_atom": 15.37, "magnetic_order": "ferrimagnetic", "kind_of_order_is_decided_in_this_method": true, "net_moment_μB_per_formula_unit": 4.0, "formation_energy_with_spin_orbit_eV_per_atom": -1.97, "band_gap_with_spin_orbit_eV": 1.04, "dimensions_of_bonding": 3, "is_polar": false, "nearest_neighbours_Å": {"Co–O": 1.83, "Pa–O": 2.1}, "neighbours": {"Co1": "4 O (2 at 1.83 and 2 at 1.85 Å) [CoO₄ square]", "Co2": "6 O (2 at 2.05, 2 at 2.09 and 2 at 2.21 Å) [CoO₆ octahedron, angles 74 to 106°]", "Co3": "4 O (2 at 1.92 and 2 at 2.03 Å) [CoO₄ square]", "Pa": "6 O (2 at 2.10, 2 at 2.18 and 2 at 2.31 Å) [PaO₆ octahedron, uneven bonds, angles 71 to 109°]", "O1": "2 Co at 1.83 and 2.05 Å and 1 Pa at 2.18 Å", "O2": "2 Co at 1.92 and 2.09 Å and 1 Pa at 2.10 Å", "O3": "3 Co (1 at 1.85, 1 at 2.03 and 1 at 2.21 Å) and 1 Pa at 2.31 Å"}, "shortest_distances_of_other_pairs_Å": {"Co–Co": 2.99, "Co–Pa": 3.11}, "lowest_mixture_of_other_formulas": [{"formula": "Co3O4", "space_group": "Fd-3m", "share_of_atoms": 0.35, "formation_energy_eV_per_atom": -1.309, "structure_is_from": "the Materials Project"}, {"formula": "Pa2O5", "space_group": "R-3m", "share_of_atoms": 0.35, "formation_energy_eV_per_atom": -3.954, "structure_is_from": "our own calculations"}, {"formula": "CoO", "space_group": "P6_3mc", "share_of_atoms": 0.3, "formation_energy_eV_per_atom": -1.233, "structure_is_from": "the Materials Project"}], "energy_above_that_mixture_meV_per_atom": 253}, "structure": {"cell": {"a": 5.648, "b": 6.055, "c": 6.014, "alpha": 59.47, "beta": 64.41, "gamma": 89.66}, "sites": [["Co", "1a", 0, 0, 0], ["Co", "1b", 0, 0, 0.5], ["Co", "1c", 0, 0.5, 0], ["Pa", "1h", 0.5, 0.5, 0.5], ["O", "2i", 0.1949, 0.1986, 0.5938], ["O", "2i", 0.2188, 0.7163, 0.5739], ["O", "2i", 0.2111, 0.2257, 0.0085]], "relaxed_in": "r²SCAN+U (U = 2.3 eV on Co)", "before_relaxation": {"source": "a calculated one from the Alexandria database", "space_group": "P-1", "cell": {"a": 5.758, "b": 5.927, "c": 6.058, "alpha": 60.74, "beta": 62.44, "gamma": 89.19}, "sites": [["Co", "1a", 0, 0, 0], ["Co", "1b", 0, 0, 0.5], ["Co", "1c", 0, 0.5, 0], ["Pa", "1h", 0.5, 0.5, 0.5], ["O", "2i", 0.1964, 0.1992, 0.5924], ["O", "2i", 0.2078, 0.7148, 0.5858], ["O", "2i", 0.2093, 0.2402, 0.0054]]}}, "notes_on_the_results": {"notes": ["Through their 4 O, Co1 and Co3 each share edges with 2 Co and 2 Pa, and corners with 2 Co (Co–O–Co 102°). Through its 6 O, Co2 shares edges with 4 Co, and corners with 6 Pa. Through its 6 O, Pa shares edges with 4 Co, and corners with 6 Co.", "The CoO in the mixture lies 4 meV per atom below its usual form, which is in space group Fm-3m (COD 1533087).", "Occupations of the d shells' natural orbitals, out of 1 for each spin, with U = 2.3 eV on Co: Co3, majority 1.00 × 2, 0.99, 0.98, 0.97 and minority 0.98, 0.96, 0.25, 0.07, 0.05; Co2, majority 1.00 × 3, 0.99 × 2 and minority 0.99 × 2, 0.14, 0.09, 0.04; Co1, majority 1.00 × 2, 0.99, 0.96, 0.56 and minority 0.99, 0.96, 0.37, 0.18, 0.15.", "The electrons with a U may settle in several states, and this is the lowest that a search found in this cell.", "The band gap runs from the top of the valence bands at the zone-boundary point k = (0, 0.5, 0) in the majority spin to the bottom of the conduction bands at the zone-boundary point k = (0.5, 0.5, 0.5) in the other. The least direct gap within one spin lies at the zone-boundary point k = (0, 0.5, 0). Here k is in the reciprocal axes of the conventional cell."]}, "run_times": {"relaxation_and_ground_state": ["The learned potential PET-OMat, first guess at the structure, which DFT may not use (10 atoms): 9 s on 4 vCPUs (AMD EPYC).", "r²SCAN+U single point, 8 runs (10 atoms): from 28 s (36 k-points, spin-polarised, light settings) to 5.4 min (4×4×4 k-mesh, spin-polarised) on 4 vCPUs, summing to 23 min.", "r²SCAN+U single point, 43 runs (spin-polarised): from 11 s (10 atoms, 192 k-points, light settings) to 4.7 min (20 atoms, 72 k-points, light settings) on 16 vCPUs, summing to 48 min.", "r²SCAN+U search for the lowest filling of the orbitals, 4 runs (10 atoms, 3×3×3 k-mesh, spin-polarised, light settings): 69 s to 4.5 min each on 4 vCPUs, summing to 14 min.", "r²SCAN+U relaxation, 10 runs (spin-polarised): from 3.3 min (10 atoms, 294 k-points, 2 steps) to 24 min (20 atoms, 64 k-points, 11 steps) on 16 vCPUs, summing to 73 min.", "r²SCAN+U single point with band energies, 3 runs (10 atoms, 252 k-points, spin-polarised): from 33 s (bands at 45 k-points) to 92 s (bands at 247 k-points) on 16 vCPUs, summing to 2.7 min.", "r²SCAN+U single point with band energies (10 atoms, 48 k-points, bands at 19 k-points, spin-polarised): 76 s on 4 vCPUs (Intel Xeon).", "r²SCAN+U+SOC single point with band energies (10 atoms, 48 k-points, bands at 19 k-points): 40 s on 16 vCPUs (AMD EPYC).", "Together these used 36 vCPU-hours."]}}